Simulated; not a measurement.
{"material": "TiAl on GaAs(110)", "family": "semiconductors under one contact", "design": {"semiconductor": "GaAs", "face": "(110)", "contact": "TiAl"}, "name": "TiAl on GaAs(110)", "semiconductor": "GaAs", "semiconductor_face": "(110)", "contact": "TiAl", "contact_structure": "L1₀", "contact_space_group": "P4/mmm", "spin": "none, so any magnetic order is left out", "terminating_element": null, "segregated_element": null, "method": "Periodic cells of alternating semiconductor and contact, each with two interfaces and its own orientation of the contact, which takes the strain. The learned potential PET-MAD chose each cell's endings and arrangement. Our DFT code then relaxed all but the semiconductor's middle in r²SCAN (PAW, 480 eV). A barrier joins r²SCAN's Fermi level to the bulk's HSE06 band edges through the electrostatic potential in that middle, with spin–orbit coupling in the valence edge. It and the interface energy are means of the cell's two interfaces. The interface energy is against the bulk semiconductor and the strained contact, whose strain energy is the learned potential's, at the chemical potentials given, which are in the middle of any range that is left free, and against the pure element for any added atoms. That with no reservoir has each cell at the potentials that favour it least, of those that the two crystals allow. A relaxation has settled once its forces are under 0.12 eV/Å and the next step promises under 0.03 eV, or once they are under 0.35 eV/Å and two steps have gained under 0.03 eV.", "check_against_measurements": {"summary": "The calculated electron barriers were compared with 84 published values, for cleanly laid metals and a few silicides on 16 semiconductors, and their difference between two semiconductors under one contact was 0.42 eV off (root mean square), or 0.38 eV without two partly finished cases. Diamond, SiC, GaN and ZnO were then set aside, as their barriers had been 0.6 to 1.2 eV off in separate checks of changing the contact, and on the other eleven it was 0.30 eV off, against 0.58 eV for predicting none, with barriers that were 0.16 eV too low on average, and nearly 0.4 eV on ZnS, ZnTe and CdTe. The difference between two contacts on one III–V crystal was worse than predicting none, and so was that between two nitrides or other such compounds on Si or Ge. On Ge, counting a later comparison, six of the seven contacts that were calculated under 0.35 eV measure 0.49 to 0.60. The ordered alloys, InAs, GaSb, AlSb, AlP, BP, BAs, BeTe, CdSe, the polar faces of CdS, compound contacts on any of these but Si and Ge, hole barriers, interface energies and the effect of changing the face are unchecked.", "properties": {"electron barrier": {"bar": "missed, with an error in a change of 0.42 eV, against a bar of 0.40 and 1.50 for predicting no change, once two partly finished cases are counted", "least_change_taken_as_resolved": "0.45 eV"}}, "failed": {"a barrier's change between two contacts on one III–V crystal": "an error in a change of 0.22 eV, against a bar of 0.40 and 0.17 for predicting no change", "a barrier's change between two nitrides or other such compounds on Si or Ge": "an error in a change of 0.36 eV, against a bar of 0.40 and 0.26 for predicting no change"}}, "notes": ["with one cell, the barrier is that of the arrangement found, and another search could give a different one", "arsenic's chemical potential is against its layers as r²SCAN relaxed them, which lie much further apart than in grey arsenic", "every interface is clean and at 0 K; the search lets the outer 3 to 4 Å of each crystal mix, which for a reactive metal can take up most or all of the contact, as that may be only 11 Å thick", "the search is short and can miss the lowest arrangement, and the barriers have no image lowering or band bending", "the k-mesh is shifted to leave out the zone's centre, so states at a band's very edge aren't sampled; a negative barrier means that the Fermi level lies in the band, and its size is rough", "VASP supplied the band edges' small steps from the k-mesh to the true extrema, and the spin–orbit shift"], "caution": "Some of these results are doubtful; see the notes after them.", "electron_barrier_eV": 0.31, "hole_barrier_eV": 0.92, "hse06_band_gap_eV": 1.23, "interface_energy_J_per_m2": 0.02, "interface_energy_with_no_reservoir_J_per_m2": 0.66, "values_are": "means over the cells", "cells_without_a_result": 0, "barrier_standard_error_eV": 0.14, "barrier_standard_error_is": "from the 0.14 eV by which such a contact's cells usually scatter", "chemical_potentials_against_the_elements_eV": {"Ga": -0.45, "As": -0.45, "Ti": -0.45, "Al": -0.45}, "cells": [{"contact_face": "(110)", "contact_strains_percent": [0.9, -1.4], "area_angstrom2": 45.5, "formula": "Al16As28Ga24Ti20", "electron_barrier_eV": 0.31, "hole_barrier_eV": 0.92, "interface_energy_J_per_m2": 0.02, "k_mesh": [4, 4, 1], "largest_force_eV_per_angstrom": 0.034, "relaxation_settled": true, "thickest_mixed_layer_angstrom": 0.0, "contact_atoms": 36, "contact_atoms_over_3.6_angstrom_from_the_semiconductors": 24, "structure_from_the_learned_potential": {"lattice_angstrom": [[4.01, 5.671, 0.0], [-4.01, 5.671, 0.0], [1.999, -0.02, 38.478]], "species": ["Ti", "Ti", "Ti", "Ti", "Al", "Al", "Al", "Al", "Ti", "Ti", "Ti", "Ti", "As", "As", "As", "As", "Ga", "Ga", "As", "As", "Ga", "Ga", "Ga", "Ga", "As", "As", "Ga", "As", "Ga", "As", "Ga", "As", "Ga", "As", "Ga", "As", "Ga", "As", "Ga", "As", "Ga", "As", "Ga", "As", "Ga", "As", "Ga", "As", "Ga", "As", "Ga", "As", "Ga", "As", "As", "As", "Ga", "Ga", "Ga", "Ga", "As", "As", "As", "As", "Ti", "Ti", "Ti", "Ti", "Al", "Al", "Al", "Al", "Ti", "Ti", "Ti", "Ti", "Al", "Al", "Al", "Al", "Ti", "Ti", "Ti", "Ti", "Al", "Al", "Al", "Al"], "cartesian_positions_angstrom": [[0.007, 5.663, -17.43], [0.007, 11.334, -17.43], [0.007, 8.512, -17.399], [0.007, 2.841, -17.399], [-1.999, 7.08, -16.112], [2.011, 7.08, -16.112], [-1.999, 4.216, -15.992], [2.011, 4.216, -15.992], [0.007, 5.59, -14.564], [0.007, 11.26, -14.564], [0.004, 2.779, -14.497], [0.004, 8.45, -14.497], [2.01, 6.905, -13.588], [-2.0, 6.905, -13.588], [0.007, 4.371, -12.222], [0.007, 10.041, -12.222], [2.011, 8.668, -11.858], [-1.998, 8.668, -11.858], [2.011, 7.094, -9.998], [-1.999, 7.094, -9.997], [0.006, 5.686, -10.07], [0.006, 11.356, -10.069], [2.007, 8.507, -7.988], [-2.002, 8.507, -7.988], [0.003, 9.924, -8.059], [0.003, 4.253, -8.06], [0.0, 0.0, -6.015], [-2.005, 7.088, -6.015], [0.0, 5.671, -6.015], [2.005, 7.088, -6.015], [2.005, 2.835, -4.01], [0.0, 9.924, -4.01], [-2.005, 2.835, -4.01], [0.0, 4.253, -4.01], [-4.01, 5.671, -2.005], [-2.005, 7.088, -2.005], [0.0, 5.671, -2.005], [2.005, 7.088, -2.005], [2.005, 2.835, 0.0], [0.0, 9.924, 0.0], [-2.005, 2.835, 0.0], [0.0, 4.253, 0.0], [0.0, 0.0, 2.005], [-2.005, 7.088, 2.005], [0.0, 5.671, 2.005], [2.005, 7.088, 2.005], [-2.005, 8.506, 4.01], [0.0, 9.924, 4.01], [-2.005, 2.835, 4.01], [0.0, 4.253, 4.01], [0.0, 0.0, 6.015], [-2.005, 7.088, 6.015], [0.0, 5.671, 6.015], [2.005, 7.088, 6.015], [-0.001, 9.919, 8.003], [-0.001, 4.249, 8.003], [-2.006, 8.506, 8.035], [2.004, 8.506, 8.035], [-0.0, 5.828, 9.855], [-0.0, 11.498, 9.855], [-2.005, 7.201, 10.202], [2.005, 7.201, 10.202], [-0.003, 9.727, 11.573], [-0.003, 4.057, 11.573], [-2.008, 5.603, 12.481], [2.002, 5.603, 12.481], [2.005, 8.412, 12.547], [-2.005, 8.412, 12.547], [-0.002, 1.367, 13.973], [-0.002, 7.038, 13.973], [-0.001, 9.904, 14.097], [-0.001, 4.233, 14.097], [-2.006, 5.662, 15.382], [2.004, 5.662, 15.382], [2.005, 8.482, 15.411], [-2.005, 8.482, 15.411], [-0.001, 9.911, 16.838], [-0.001, 1.402, 16.805], [-0.001, 4.241, 16.838], [-0.001, 7.072, 16.805], [-2.005, 5.658, 18.225], [-2.005, 8.494, 18.234], [2.005, 5.658, 18.225], [2.005, 8.494, 18.234], [-0.001, 9.905, 19.652], [-0.001, 1.404, 19.619], [-0.001, 4.234, 19.652], [-0.001, 7.074, 19.619]]}, "structure_relaxed_in_r2scan": {"lattice_angstrom": [[4.01, 5.671, 0.0], [-4.01, 5.671, 0.0], [1.996, 0.005, 38.48]], "species": ["Ti", "Ti", "Ti", "Ti", "Al", "Al", "Al", "Al", "Ti", "Ti", "Ti", "Ti", "As", "As", "As", "As", "Ga", "Ga", "As", "As", "Ga", "Ga", "Ga", "Ga", "As", "As", "Ga", "As", "Ga", "As", "Ga", "As", "Ga", "As", "Ga", "As", "Ga", "As", "Ga", "As", "Ga", "As", "Ga", "As", "Ga", "As", "Ga", "As", "Ga", "As", "Ga", "As", "Ga", "As", "As", "As", "Ga", "Ga", "Ga", "Ga", "As", "As", "As", "As", "Ti", "Ti", "Ti", "Ti", "Al", "Al", "Al", "Al", "Ti", "Ti", "Ti", "Ti", "Al", "Al", "Al", "Al", "Ti", "Ti", "Ti", "Ti", "Al", "Al", "Al", "Al"], "cartesian_positions_angstrom": [[0.008, 5.637, -17.43], [0.007, 11.308, -17.43], [0.008, 8.485, -17.405], [0.008, 2.814, -17.405], [-1.998, 7.069, -16.099], [2.012, 7.069, -16.099], [-1.998, 4.205, -15.982], [2.012, 4.205, -15.982], [0.007, 5.584, -14.553], [0.007, 11.255, -14.553], [0.007, 2.77, -14.522], [0.007, 8.441, -14.522], [2.012, 6.912, -13.564], [-1.998, 6.912, -13.564], [0.008, 4.387, -12.185], [0.008, 10.058, -12.185], [2.012, 8.675, -11.859], [-1.997, 8.675, -11.859], [2.011, 7.107, -9.982], [-1.999, 7.107, -9.982], [0.006, 5.694, -10.07], [0.006, 11.365, -10.07], [2.008, 8.518, -7.994], [-2.002, 8.518, -7.994], [0.003, 9.941, -8.043], [0.003, 4.271, -8.043], [0.0, 0.0, -6.015], [-2.005, 7.088, -6.015], [0.0, 5.671, -6.015], [2.005, 7.088, -6.015], [2.005, 2.835, -4.01], [0.0, 9.924, -4.01], [-2.005, 2.835, -4.01], [0.0, 4.253, -4.01], [-4.01, 5.671, -2.005], [-2.005, 7.088, -2.005], [0.0, 5.671, -2.005], [2.005, 7.088, -2.005], [2.005, 2.835, 0.0], [0.0, 9.924, 0.0], [-2.005, 2.835, 0.0], [0.0, 4.253, 0.0], [0.0, 0.0, 2.005], [-2.005, 7.088, 2.005], [0.0, 5.671, 2.005], [2.005, 7.088, 2.005], [-2.005, 8.506, 4.01], [0.0, 9.924, 4.01], [-2.005, 2.835, 4.01], [0.0, 4.253, 4.01], [0.0, 0.0, 6.015], [-2.005, 7.088, 6.015], [0.0, 5.671, 6.015], [2.005, 7.088, 6.015], [-0.001, 9.923, 7.984], [-0.001, 4.253, 7.984], [-2.006, 8.507, 8.047], [2.004, 8.507, 8.047], [-0.002, 5.828, 9.855], [-0.002, 11.498, 9.855], [-2.006, 7.212, 10.171], [2.003, 7.212, 10.171], [-0.002, 9.732, 11.552], [-0.002, 4.062, 11.552], [-2.007, 5.594, 12.506], [2.003, 5.594, 12.506], [2.003, 8.408, 12.54], [-2.006, 8.408, 12.54], [-0.002, 1.361, 13.967], [-0.002, 7.032, 13.967], [-0.002, 9.896, 14.085], [-0.002, 4.225, 14.085], [-2.007, 5.645, 15.39], [2.003, 5.645, 15.39], [2.003, 8.468, 15.416], [-2.007, 8.468, 15.416], [-0.002, 9.896, 16.846], [-0.002, 1.388, 16.807], [-0.002, 4.225, 16.846], [-0.002, 7.059, 16.807], [-2.007, 5.646, 18.228], [-2.007, 8.481, 18.237], [2.003, 5.646, 18.228], [2.003, 8.481, 18.237], [-0.002, 9.899, 19.657], [-0.002, 1.394, 19.618], [-0.002, 4.228, 19.657], [-0.002, 7.064, 19.618]]}}], "notes_on_the_results": {"notes": ["in cell 1 the two interfaces together are rich in the semiconductor's anions, as the search could choose among a face's endings and add atoms; a real contact with fewer to draw on could have another barrier", "the search could add or remove atoms at the chemical potentials given, as if from a reservoir, and the interface energy includes what that gained; had the two crystals been their only source, with pure elements left over, the same cells would give 0.66 J/m², or less if those elements reacted in turn", "the calculated gap is 0.2 to 0.4 eV narrower than the measured one"]}, "run_times": ["structure search with the learned potential PET-MAD, 5 runs (88 to 189 atoms): 385 to 944 s each on 16 vCPUs (AMD EPYC).", "r²SCAN relaxation in our DFT code (88 atoms): 70 s on 16 vCPUs (Intel Xeon).", "r²SCAN single point in our DFT code (88 atoms): 357 s on 16 vCPUs (Intel Xeon)."]}